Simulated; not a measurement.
{"formula": "Rb3GaP2", "space_group": "Ibam", "property": "relaxed structure and formation energy", "method": {"name": "r²SCAN+rVV10", "program": "dft"}, "notes": ["A learned potential took the relaxation's first steps, and DFT finished it. No distortion of lower symmetry was looked for, except any that an order of spins or orbitals brings, so the crystal may be unstable against one.", "The hull is built from a list of measured and predicted phases of these elements, in the same method. Most of those were relaxed by a learned potential and then loosely by DFT, which in a few left the potential's cell as it was.", "A label such as Rb1 counts that element's sites, in the structure's order."], "caution": "Some of these results are doubtful; see the notes after them.", "values": {"formation_energy_eV_per_atom": -0.509, "energy_above_hull_meV_per_atom": 45, "cohesive_energy_eV_per_atom": 2.61, "band_gap_eV": 0.87, "gap_is_direct": true, "least_direct_gap_eV": 0.87, "density_g_per_cm3": 3.42, "volume_Å3_per_atom": 31.4, "magnetic_order": "none", "dimensions_of_bonding": 3, "is_polar": false, "nearest_neighbours_Å": {"Ga–P": 2.46, "Rb–P": 3.28, "Rb–Rb": 3.31}, "neighbours": {"Rb1": "6 Rb (2 at 3.31 and 4 at 3.80 Å) and 4 P at 3.34 Å", "Rb2": "5 P at 3.28 to 3.80 Å, 2 Ga at 3.47 Å and 2 Rb at 3.80 Å", "Ga": "4 P at 2.46 Å [GaP₄ tetrahedron, angles 95 to 119°]", "P": "2 Ga at 2.46 Å (85° apart) and 6 Rb at 3.28 to 3.58 Å"}, "shortest_distances_of_other_pairs_Å": {"Ga–Ga": 3.31}, "lowest_mixture_of_other_formulas": [{"formula": "Rb2GaP2", "space_group": "P2_1/c", "share_of_atoms": 0.833, "formation_energy_eV_per_atom": -0.584, "structure_is_by_analogy": true}, {"formula": "Rb", "share_of_atoms": 0.167}], "energy_above_that_mixture_meV_per_atom": -23}, "measured": ["Measured on Rb3GaP2 (Pbca): volume 34.77 Å³/atom (diffraction)."], "structure": {"cell": {"a": 7.911, "b": 14.377, "c": 6.625}, "sites": [["Rb", "4a", 0, 0, 0.25], ["Rb", "8j", 0.2115, 0.323, 0], ["Ga", "4b", 0.5, 0, 0.25], ["P", "8j", 0.1685, 0.5864, 0]], "relaxed_in": "r²SCAN+rVV10", "before_relaxation": {"source": "a calculated one from the Alexandria database", "space_group": "Ibam", "cell": {"a": 8.109, "b": 14.605, "c": 6.758}, "sites": [["Rb", "4a", 0, 0, 0.25], ["Rb", "8j", 0.1968, 0.3206, 0], ["Ga", "4b", 0.5, 0, 0.25], ["P", "8j", 0.1692, 0.5838, 0]]}}, "notes_on_the_results": {"notes": ["Through its 4 P, Ga shares edges with 2 Ga. That count leaves out Rb.", "The formation energy is relative to bcc Rb, α-Ga and black P (measured enthalpies usually start from red P or else from white P, which lies higher).", "The crystal lies 45 meV per atom above another structure of this formula, one from the Materials Project in space group Pbca. That structure has a formation energy of −0.554 eV per atom and 33.9 Å³ per atom, and is listed with 96 atoms in its primitive cell. On its own mesh of k-points, that structure's gap is 1.2 eV in r²SCAN+rVV10. The Materials Project or the COD lists a sample in that space group.", "No moments survive from a start with parallel spins.", "The band gap is direct, at Γ.", "At its size, the gap in r²SCAN+rVV10 is typically 20 to 40% too narrow, by our tests, and can be under half the real one."], "on_the_method": {"known_error": "On compounds with a large volume per atom in our tests, it missed measured formation enthalpies by 0.06 eV per atom and volumes by 1.7% on average. Its competing phases and elements may have used any of our builds. Put on one zero, their energies agreed within 0.13 meV per atom in nine of ten, but about one magnetic run in fifty ended in another state."}}, "run_times": {"relaxation_and_ground_state": ["The learned potential PET-MAD, first guess at the structure, which DFT may not use (12 atoms): 22 s on 4 vCPUs (AMD EPYC).", "r²SCAN+rVV10 single point, 2 runs (12 atoms): 7 s (120 k-points) and 9 s (32 k-points, spin-polarised) on 4 vCPUs (AMD EPYC).", "r²SCAN+rVV10 relaxation (12 atoms, 48 k-points, 6 steps): 12 s on 16 vCPUs (Intel Xeon).", "r²SCAN+rVV10 single point with band energies (12 atoms, 72 k-points, bands at 80 k-points): 6 s on 16 vCPUs (AMD EPYC).", "r²SCAN+rVV10 single point with band energies, 2 runs (12 atoms, 72 k-points): 7 s (bands at 16 k-points) and 7 s (bands at 7 k-points) on 4 vCPUs (AMD EPYC).", "Together these used 8.3 vCPU-minutes."]}}